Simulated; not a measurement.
{"formula": "SrRhAg", "space_group": "Imma", "property": "electric field gradients and quadrupole couplings", "method": {"name": "r²SCAN", "program": "dft", "known_error": "In our tests on 74 crystals, 83 quadrupole couplings of various elements lay typically 10% from the measured ones, and within 25% four times in five, though small ones can be far off."}, "notes": ["The gradients are for atoms at rest. Vzz is the tensor's principal value of largest size. A coupling is the size of eQVzz/h, for the isotope's tabulated quadrupole moment Q (Stone, IAEA, INDC(NDS)-0833, 2021)."], "caution": "Some of these results are doubtful; see the notes after them.", "structure": {"cell": {"a": 5.589, "b": 5.642, "c": 7.922}, "sites": [["Sr", "4e", 0, 0.25, 0.6326], ["Rh", "4a", 0, 0, 0], ["Ag", "4c", 0.25, 0.25, 0.25]], "relaxed_in": "r²SCAN", "starting_structure": "a calculated one from the Alexandria database"}, "values": {"sites": {"Sr": {"Vzz_1e21_V_per_m2": -0.7, "asymmetry": 0.96, "Vzz_axis": "along a", "isotope": "87Sr", "quadrupole_coupling_size_MHz": 5.19, "highest_NQR_line_MHz": 0.797}, "Rh": {"Vzz_1e21_V_per_m2": -5.33, "asymmetry": 0.07}, "Ag": {"Vzz_1e21_V_per_m2": -14.7, "asymmetry": 0.22}}}, "ground_state": {"method": "r²SCAN", "program": "dft", "energy_above_hull_meV_per_atom": 49, "magnetic_order": "none"}, "notes_on_the_results": {"notes": ["At Rh and Ag, a coarser mesh of k-points may change the gradient by up to a quarter, or by 0.04 × 10²¹ V/m² where it is small.", "Where the asymmetry is near 1, Vzz's sign and axis say little."]}, "run_times": {"this_property": ["r²SCAN single point with electric field gradients (6 atoms, 15×15×15 k-mesh): 17 s on 16 vCPUs (AMD EPYC).", "r²SCAN single point with electric field gradients (6 atoms, 1,536 k-points): 28 s on 4 vCPUs (AMD EPYC).", "Together these used 6.4 vCPU-minutes."]}}